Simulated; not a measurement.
{"formula": "Ba4Pd3Zn", "space_group": "Pmm2", "property": "electric field gradients and quadrupole couplings", "method": {"name": "r²SCAN", "program": "our DFT code", "known_error": "In our tests on 74 crystals, 83 quadrupole couplings of various elements lay typically 10% from the measured ones, and within 25% four times in five, though small ones can be far off."}, "notes": ["The gradients are for atoms at rest. Vzz is the tensor's principal value of largest size. A coupling is the size of eQVzz/h, for the isotope's tabulated quadrupole moment Q (Stone, IAEA, INDC(NDS)-0833, 2021). A site's number counts its element's sites in the structure's order."], "caution": "Some of these results are doubtful; see the notes after them.", "values": {"sites": {"Ba1": {"Vzz_1e21_V_per_m2": 2.1, "asymmetry": 0.49, "isotope": "137Ba", "quadrupole_coupling_size_MHz": 12.0, "highest_NQR_line_MHz": 6.22}, "Ba2": {"Vzz_1e21_V_per_m2": 3.41, "asymmetry": 0.02, "isotope": "137Ba", "quadrupole_coupling_size_MHz": 19.5, "highest_NQR_line_MHz": 9.73}, "Ba3": {"Vzz_1e21_V_per_m2": -7.08, "asymmetry": 1.0, "isotope": "137Ba", "quadrupole_coupling_size_MHz": 40.4, "highest_NQR_line_MHz": 23.3}, "Ba4": {"Vzz_1e21_V_per_m2": -6.69, "asymmetry": 0.76, "isotope": "137Ba", "quadrupole_coupling_size_MHz": 38.2, "highest_NQR_line_MHz": 20.8}, "Pd1": {"Vzz_1e21_V_per_m2": 7.19, "asymmetry": 0.33, "isotope": "105Pd", "quadrupole_coupling_size_MHz": 115, "highest_NQR_line_MHz": 33.7}, "Pd2": {"Vzz_1e21_V_per_m2": 6.95, "asymmetry": 0.41, "isotope": "105Pd", "quadrupole_coupling_size_MHz": 111, "highest_NQR_line_MHz": 32.3}, "Pd3": {"Vzz_1e21_V_per_m2": -7.26, "asymmetry": 0.7, "isotope": "105Pd", "quadrupole_coupling_size_MHz": 116, "highest_NQR_line_MHz": 32.2}, "Zn": {"Vzz_1e21_V_per_m2": 5.97, "asymmetry": 0.33, "Vzz_axis": "along a", "isotope": "67Zn", "quadrupole_coupling_size_MHz": 17.6, "highest_NQR_line_MHz": 5.17}}}, "structure": {"cell": {"a": 4.516, "b": 4.667, "c": 12.186}, "sites": [["Ba", "1a", 0, 0, 0], ["Ba", "1b", 0, 0.5, 0.2931], ["Ba", "1c", 0.5, 0, 0.5118], ["Ba", "1d", 0.5, 0.5, 0.77], ["Pd", "1a", 0, 0, 0.7122], ["Pd", "1b", 0, 0.5, 0.5684], ["Pd", "1c", 0.5, 0, 0.1911], ["Zn", "1d", 0.5, 0.5, 0.0919]], "relaxed_in": "r²SCAN", "starting_structure": "a calculated one from the Alexandria database"}, "ground_state": {"method": "r²SCAN", "program": "our DFT code", "energy_above_hull_meV_per_atom": 31, "magnetic_order": "none"}, "notes_on_the_results": {"notes": ["The gradient at Pd1, Pd2 and Pd3 is what is left of large parts that cancel. In our repeats of gradients over 0.3 × 10²¹ V/m² that passed our other checks, our DFT code's and VASP's sizes differed by over a quarter at 3 of 36 sites of Pd and 12 of 55 of Pt.", "At Ba1, Ba2, Ba3, Ba4, Pd1, Pd2 and Pd3, a coarser mesh of k-points may change the gradient by up to a quarter, or by 0.04 × 10²¹ V/m² where it is small.", "Where the asymmetry is near 1, Vzz's sign and axis say little."]}, "run_times": {"this_property": ["Our DFT code, r²SCAN single point with electric field gradients, 2 runs (8 atoms): 25 s (792 k-points) and 42 s (1,560 k-points) on 16 vCPUs (AMD EPYC)."]}}